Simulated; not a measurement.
{"material": "amorphous SiO₂/largely crystalline HfO₂ with an oxide layer of 75% Sm and 25% Rb", "family": "dipole layers between amorphous silica and largely crystalline hafnia", "design": {"dopant": "Rb", "codopant": "Sm", "share": 75}, "added_cations_1e14_per_cm2": {"Rb": 1.81, "Sm": 5.44}, "method": "Learned potentials made this structure. NEP89 quenched the two films, and PET-MAD relaxed them, and then, with every mass set to 25 u, melted the middle of the stack at 5000 K, held it at 3200 K for 4.5 ps, cooled it to 1400 K in 9 ps and then to 100 K, and relaxed it. r²SCAN in our DFT code at 500 eV (PAW, Γ point, dipole correction) then relaxed it for up to 12 steps, towards 0.12 eV/Å. Atoms tagged 0 stayed where the potentials put them, and those tagged 2 moved as one body. The undoped stacks' and crystalline oxides' values were calculated beforehand in our DFT code, with the same PAW files. A threshold shift is the vacuum step of a blank, which is the same stack with a layer of HfO₂, less this stack's. The learned potential is poor for open 4f shells, so it melted Y in place of Sm, and only the DFT relaxation tells the two apart. There Sm is trivalent, with its 4f electrons held in the core, so their levels are left out of the gap.", "check_against_measurements": "This method missed its check: for six elements, differences between mean shifts were 0.32 V off, where 0.25 was allowed and predicting no change gives 0.44. That supports a large change's direction, and not its size. The other quantities are unchecked. No measured shift was compared for Rb. No measured shift was compared for Sm.", "limits": "There is no silicon channel, gate metal or fixed charge, and the layer was put at the interface by hand. The potentials have no explicit long-range electrostatics. PET-MAD's energies favour large dipoles more than r²SCAN's do, so it probably exaggerates differences between layers. The slab's free faces can set its gap. The melt's height is fixed by an assumed volume for each oxide, which the added thickness mostly repeats.", "note": "This is one small glass. Its step scatters from glass to glass by 0.6 to 1.2 V, depending on the layer, so only the mean of many is a prediction. A state's shares are as our DFT code divides it among the atoms, and another division would give other shares.", "caution": "Some of these results are doubtful; see the notes after them.", "zero_of_the_shifts": "The blank only adds HfO₂ to HfO₂, which should shift nothing, yet its vacuum step lies 0.26 ± 0.05 V from that of the stack with no layer, for an unknown cause. So the zero of these shifts is unsure by about that much, and those from the blank were mostly more negative than the measured ones.", "threshold_shift_of_all_cells_V": {"mean": -0.799, "standard_error": 0.088, "cells": 126, "mean_from_the_stack_with_no_layer": -0.53}, "r2SCAN": {"vacuum_step_hafnia_less_silica_eV": -1.196, "slab_gap_eV": 2.799, "highest_filled_state_shares": {"O": 0.94, "Si": 0.06, "Hf": 0.0, "Sm": 0.0, "Rb": 0.0}, "lowest_empty_state_shares": {"O": 0.46, "Si": 0.0, "Hf": 0.32, "Sm": 0.2, "Rb": 0.01}, "threshold_shift_V": -0.297, "largest_force_left_eV_per_angstrom": 0.033, "dopants": {"Rb": {"effective_coordination_number": 7.28, "oxygen_bond_angstrom": 3.05, "share_of_its_oxygens_on_Si": 0.81, "share_of_its_oxygens_on_Hf": 0.31}, "Sm": {"effective_coordination_number": 5.08, "oxygen_bond_angstrom": 2.308, "share_of_its_oxygens_on_Si": 0.21, "share_of_its_oxygens_on_Hf": 0.75}}, "Si_O_Si_bridges": 44, "oxygens_on_one_Si": 8, "O_O_bonds": 0}, "HSE06_on_that_structure": {"vacuum_step_hafnia_less_silica_eV": -1.291, "slab_gap_eV": 3.896}, "structure_from_the_learned_potentials": {"cell_angstrom": [10.5, 10.5, 29.0], "elements": "O Si Si O O Si Si O O Si O O Si O O O O O Si O O O O O O O O O Si O O Si O O O Si Si O O O Si O O O Si O O Si O O Si Si Si O Si O O O O Si O O Si Si Si O Si Si O O O O Hf Hf O Hf Hf O O O Hf Hf O O O O O O O O O O Hf O O O Hf Hf Hf O O O O O O Hf O Hf O O O O O O O O O Hf Hf Hf O O O Hf O O O Hf O O Hf Hf Hf O O Hf O O Hf O O Hf O Hf O Sm O O Sm Sm O O Sm Rb O Sm O Sm O O Rb O", "tags": "100010111110100100110000101010101110111100001000010111000110101000100110121112112212122212122221121221112221121211222221211111121211212222111122111111111111111111", "positions_angstrom": [[0.166, 0.062, 9.876], [2.773, 7.508, 5.963], [5.548, 6.995, 6.767], [3.584, 1.217, 7.708], [3.078, 1.313, 10.168], [3.217, 6.475, 8.473], [10.246, 6.417, 10.061], [3.249, 5.998, 12.555], [5.054, 10.269, 9.856], [6.517, 10.358, 10.632], [8.196, 2.354, 9.396], [2.497, 7.604, 7.562], [2.273, 2.752, 9.85], [8.548, 8.969, 5.805], [0.393, 4.509, 6.541], [1.22, 2.464, 11.161], [6.854, 7.806, 7.279], [10.115, 5.268, 8.904], [4.316, 1.07, 9.166], [6.65, 9.178, 11.685], [9.142, 8.653, 8.375], [6.147, 5.694, 6.005], [2.276, 0.732, 5.575], [8.913, 0.657, 7.342], [0.84, 5.959, 11.225], [10.33, 0.14, 5.198], [1.423, 2.828, 8.571], [8.212, 4.478, 7.249], [0.4, 1.031, 11.18], [4.796, 1.503, 5.425], [8.704, 6.286, 10.74], [2.027, 4.667, 6.495], [3.036, 6.827, 10.055], [9.411, 1.472, 11.664], [5.429, 2.207, 9.564], [0.05, 9.358, 8.795], [5.188, 3.81, 9.444], [7.405, 8.889, 15.019], [6.848, 1.271, 11.478], [2.47, 6.308, 15.007], [6.69, 4.342, 6.706], [7.545, 0.778, 5.081], [4.416, 7.71, 5.81], [2.776, 3.269, 6.085], [8.123, 2.209, 11.035], [5.593, 3.934, 7.848], [2.401, 5.958, 5.527], [9.656, 5.201, 7.357], [9.346, 6.672, 6.746], [8.166, 3.728, 11.645], [8.824, 0.057, 5.81], [2.278, 6.76, 11.486], [0.984, 9.17, 13.124], [0.392, 7.901, 9.685], [1.202, 10.078, 5.903], [2.55, 5.073, 7.983], [4.798, 6.534, 8.127], [1.935, 8.193, 12.194], [3.624, 3.865, 9.993], [6.364, 1.635, 5.838], [6.232, 4.78, 10.323], [6.475, 1.238, 7.421], [7.527, 5.198, 11.27], [3.366, 1.736, 6.192], [7.773, 1.135, 8.404], [0.888, 9.844, 7.493], [3.792, 6.036, 14.117], [8.456, 7.984, 7.071], [6.737, 3.186, 5.593], [5.026, 7.082, 14.468], [7.57, 10.388, 9.419], [1.851, 8.677, 5.309], [6.032, 5.676, 18.39], [4.475, 2.074, 23.493], [6.614, 3.107, 15.541], [8.121, 3.549, 19.817], [1.127, 2.331, 16.777], [2.724, 0.926, 23.917], [2.666, 9.874, 20.193], [4.3, 1.205, 19.116], [2.722, 9.992, 22.389], [6.227, 9.99, 22.388], [4.36, 6.381, 17.371], [4.474, 3.327, 21.911], [8.833, 4.826, 15.538], [6.227, 8.617, 23.858], [9.725, 8.616, 23.869], [7.985, 8.579, 21.906], [2.878, 4.317, 20.164], [2.722, 6.178, 23.918], [6.644, 2.114, 19.721], [4.475, 0.603, 22.102], [9.722, 4.736, 22.394], [7.974, 5.855, 22.098], [6.225, 0.925, 23.916], [4.911, 3.905, 18.062], [7.869, 0.596, 19.173], [4.474, 7.325, 23.49], [2.372, 9.818, 16.396], [0.966, 8.579, 21.906], [7.977, 3.329, 21.909], [9.306, 1.885, 19.729], [10.128, 2.147, 15.459], [6.92, 6.324, 16.662], [0.973, 0.606, 22.101], [2.721, 4.738, 22.396], [4.473, 5.852, 22.103], [1.012, 4.093, 19.442], [6.226, 4.61, 20.24], [6.226, 3.367, 23.864], [0.744, 0.132, 17.29], [7.976, 0.606, 22.098], [2.87, 1.371, 16.042], [4.292, 9.571, 17.33], [0.973, 3.328, 21.914], [2.72, 8.618, 23.858], [6.224, 6.177, 23.916], [7.976, 2.073, 23.491], [6.224, 4.739, 22.393], [7.666, 8.161, 19.776], [4.475, 8.577, 21.906], [1.503, 2.24, 18.828], [1.787, 9.438, 14.531], [8.486, 2.918, 16.384], [6.355, 9.941, 20.219], [9.782, 4.601, 20.322], [8.198, 1.079, 17.254], [7.976, 7.325, 23.489], [8.222, 6.449, 19.017], [9.72, 3.365, 23.868], [2.431, 6.189, 16.99], [4.68, 3.004, 19.808], [0.971, 7.326, 23.49], [5.798, 7.584, 19.224], [9.721, 6.173, 23.918], [9.724, 9.987, 22.391], [9.724, 0.922, 23.919], [0.972, 5.853, 22.102], [4.45, 9.762, 19.36], [9.323, 9.769, 20.056], [2.046, 8.101, 17.233], [9.296, 5.795, 17.348], [2.724, 3.368, 23.869], [0.973, 2.072, 23.496], [2.33, 3.977, 16.633], [6.712, 5.16, 14.769], [10.134, 3.622, 17.645], [9.697, 7.515, 16.602], [5.78, 8.143, 16.358], [7.876, 8.142, 13.048], [9.964, 8.689, 13.32], [7.682, 9.196, 18.038], [9.088, 9.505, 16.326], [3.913, 0.06, 12.58], [7.188, 5.931, 12.692], [4.338, 3.065, 16.141], [1.063, 0.121, 12.352], [0.766, 0.351, 19.588], [4.475, 4.584, 14.508], [0.829, 5.734, 18.228], [0.298, 4.102, 13.373], [7.68, 4.187, 17.952]]}, "structure_after_r2SCAN": {"cell_angstrom": [10.5, 10.5, 29.0], "elements": "O Si Si O O Si Si O O Si O O Si O O O O O Si O O O O O O O O O Si O O Si O O O Si Si O O O Si O O O Si O O Si O O Si Si Si O Si O O O O Si O O Si Si Si O Si Si O O O O Hf Hf O Hf Hf O O O Hf Hf O O O O O O O O O O Hf O O O Hf Hf Hf O O O O O O Hf O Hf O O O O O O O O O Hf Hf Hf O O O Hf O O O Hf O O Hf Hf Hf O O Hf O O Hf O O Hf O Hf O Sm O O Sm Sm O O Sm Rb O Sm O Sm O O Rb O", "tags": "100010111110100100110000101010101110111100001000010111000110101000100110121112112212122212122221121221112221121211222221211111121211212222111122111111111111111111", "positions_angstrom": [[0.164, 0.033, 9.894], [2.773, 7.508, 5.963], [5.548, 6.995, 6.767], [3.584, 1.217, 7.708], [3.062, 1.259, 10.182], [3.217, 6.475, 8.473], [10.181, 6.406, 10.045], [3.078, 5.791, 12.416], [5.028, 10.227, 9.761], [6.464, 10.326, 10.571], [8.197, 2.337, 9.399], [2.497, 7.604, 7.562], [2.231, 2.692, 9.886], [8.548, 8.969, 5.805], [0.393, 4.509, 6.541], [1.222, 2.374, 11.229], [6.854, 7.806, 7.279], [10.115, 5.268, 8.904], [4.285, 1.05, 9.161], [6.505, 9.121, 11.59], [9.142, 8.653, 8.375], [6.147, 5.694, 6.005], [2.276, 0.732, 5.575], [8.913, 0.657, 7.342], [0.721, 5.885, 11.2], [10.33, 0.14, 5.198], [1.363, 2.8, 8.628], [8.212, 4.478, 7.249], [0.378, 0.965, 11.229], [4.796, 1.503, 5.425], [8.619, 6.252, 10.701], [2.027, 4.667, 6.495], [2.988, 6.794, 10.034], [9.38, 1.414, 11.675], [5.408, 2.171, 9.55], [0.05, 9.358, 8.795], [5.135, 3.761, 9.416], [7.105, 8.461, 14.85], [6.816, 1.214, 11.449], [2.073, 5.84, 14.803], [6.69, 4.342, 6.706], [7.545, 0.778, 5.081], [4.416, 7.71, 5.81], [2.776, 3.269, 6.085], [8.099, 2.142, 11.028], [5.593, 3.934, 7.848], [2.401, 5.958, 5.527], [9.656, 5.201, 7.357], [9.346, 6.672, 6.746], [8.105, 3.664, 11.626], [8.824, 0.057, 5.81], [2.164, 6.651, 11.417], [0.907, 9.006, 13.083], [0.352, 7.88, 9.687], [1.202, 10.078, 5.903], [2.55, 5.073, 7.983], [4.798, 6.534, 8.127], [1.828, 8.096, 12.074], [3.586, 3.81, 9.978], [6.364, 1.635, 5.838], [6.188, 4.73, 10.251], [6.475, 1.238, 7.421], [7.465, 5.114, 11.188], [3.366, 1.736, 6.192], [7.773, 1.135, 8.404], [0.888, 9.844, 7.493], [3.46, 5.64, 13.997], [8.456, 7.984, 7.071], [6.737, 3.186, 5.593], [4.693, 6.613, 14.428], [7.562, 10.373, 9.398], [1.851, 8.677, 5.309], [5.529, 4.98, 18.21], [3.962, 1.29, 23.33], [6.203, 2.494, 15.225], [7.585, 2.851, 19.642], [0.655, 1.773, 16.587], [2.211, 0.141, 23.754], [2.147, 9.071, 20.069], [3.7, 0.471, 19.132], [2.209, 9.207, 22.227], [5.714, 9.205, 22.225], [3.846, 5.66, 17.204], [3.962, 2.542, 21.748], [8.435, 4.166, 15.373], [5.714, 7.833, 23.695], [9.212, 7.832, 23.706], [7.473, 7.794, 21.744], [2.376, 3.624, 20.029], [2.209, 5.394, 23.756], [6.109, 1.402, 19.505], [3.962, -0.182, 21.94], [9.209, 3.952, 22.231], [7.461, 5.07, 21.936], [5.713, 0.14, 23.753], [4.4, 3.21, 17.908], [7.358, -0.095, 18.991], [3.961, 6.54, 23.327], [2.087, 9.309, 16.35], [0.453, 7.794, 21.744], [7.464, 2.544, 21.747], [8.779, 1.19, 19.536], [9.64, 1.438, 15.312], [6.499, 5.64, 16.537], [0.461, -0.179, 21.938], [2.208, 3.953, 22.234], [3.96, 5.067, 21.941], [0.508, 3.511, 19.265], [5.716, 3.903, 20.07], [5.713, 2.582, 23.702], [0.368, -0.435, 17.124], [7.464, -0.179, 21.935], [2.448, 0.849, 15.955], [3.907, 8.984, 17.294], [0.46, 2.543, 21.751], [2.207, 7.833, 23.695], [5.711, 5.392, 23.754], [7.464, 1.288, 23.329], [5.711, 3.954, 22.23], [7.236, 7.472, 19.605], [3.962, 7.792, 21.744], [1.032, 1.689, 18.622], [1.804, 9.064, 14.429], [7.99, 2.262, 16.171], [5.883, 9.216, 20.069], [9.26, 3.871, 20.157], [7.684, 0.446, 17.09], [7.463, 6.54, 23.326], [7.755, 5.748, 18.874], [9.207, 2.58, 23.705], [1.932, 5.642, 16.79], [4.139, 2.296, 19.643], [0.458, 6.541, 23.328], [5.349, 6.928, 18.975], [9.208, 5.388, 23.756], [9.212, 9.202, 22.229], [9.211, 0.137, 23.756], [0.459, 5.069, 21.94], [3.957, 9.016, 19.322], [8.814, 9.055, 19.913], [1.582, 7.556, 17.044], [8.813, 5.132, 17.176], [2.211, 2.583, 23.706], [0.46, 1.287, 23.333], [1.748, 3.468, 16.291], [6.369, 4.666, 14.493], [9.653, 3.021, 17.47], [9.251, 6.811, 16.356], [5.535, 7.652, 16.323], [7.789, 7.939, 12.857], [9.895, 8.552, 13.384], [7.292, 8.517, 17.861], [8.881, 8.968, 16.137], [3.891, -0.282, 12.538], [7.017, 5.794, 12.579], [3.891, 2.563, 15.871], [0.98, 0.004, 12.398], [0.292, -0.256, 19.461], [4.068, 4.131, 14.227], [0.368, 5.148, 18.076], [0.16, 3.943, 13.449], [7.169, 3.48, 17.768]]}, "notes_on_the_results": {"known_limit": "Where our DFT code holds a lanthanide's 4f shell in the core, it uses pslibrary's PAW files with an added f projector. That projector was set by agreement with VASP, so a repeat in VASP isn't wholly independent. "}, "run_times": ["melt and quench of 2 cells with the learned potential PET-MAD, 64 runs (162 atoms): 2,104 to 6,999 s each on 4 vCPUs (AMD EPYC, Intel Xeon).", "r²SCAN relaxation in our DFT code, 127 runs (162 atoms): 196 to 1,359 s each on 16 vCPUs (AMD EPYC, Intel Xeon).", "HSE06 single point in our DFT code, 4 runs (162 atoms): 490 to 1,117 s each on 16 vCPUs (AMD EPYC, Intel Xeon)."]}